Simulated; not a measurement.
{"formula": "Ti2ON2", "space_group": "P1", "property": "band gap", "method": {"name": "HSE06, without phonons or spin–orbit coupling, but for the values that name the coupling", "program": "dft", "known_error": "In our tests on 25 oxides of early transition metals to which it gave 2 to 4 eV, HSE06 missed the measured gap, mostly an edge of absorption, by 0.4 eV on average, and was usually too wide."}, "caution": "The crystal's structure or ground state is in some doubt; see the notes after the results.", "values": {"band_gap_eV": 2.01, "gap_type": "direct", "valence_top_at": "Γ", "conduction_bottom_at": "Γ", "least_direct_gap_eV": 2.01, "band_gap_with_spin_orbit_eV": 2.01}, "structure": {"cell": {"a": 8.143, "b": 8.167, "c": 8.166, "alpha": 109.46, "beta": 109.45, "gamma": 109.35}, "sites": [["Ti", "1a", 0, 0, 0], ["Ti", "1a", 0.001, 0.4998, 0.4961], ["Ti", "1a", 0.048, 0.7117, 0.2386], ["Ti", "1a", 0.2145, 0.1704, 0.4411], ["Ti", "1a", 0.247, 0.4671, 0.2064], ["Ti", "1a", 0.2653, 0.9624, 0.6966], ["Ti", "1a", 0.2925, 0.755, 0.9482], ["Ti", "1a", 0.4672, 0.213, 0.1641], ["Ti", "1a", 0.4951, 0.9155, 0.3978], ["Ti", "1a", 0.518, 0.4263, 0.908], ["Ti", "1a", 0.5379, 0.7128, 0.7372], ["Ti", "1a", 0.703, 0.6738, 0.4447], ["Ti", "1a", 0.7501, 0.4589, 0.693], ["Ti", "1a", 0.7615, 0.9735, 0.2088], ["Ti", "1a", 0.7942, 0.2571, 0.9586], ["Ti", "1a", 0.9645, 0.2121, 0.6533], ["O", "1a", 0.0272, 0.2319, 0.9224], ["O", "1a", 0.1963, 0.9477, 0.919], ["O", "1a", 0.2053, 0.1918, 0.707], ["O", "1a", 0.492, 0.4788, 0.1592], ["O", "1a", 0.5131, 0.6846, 0.974], ["O", "1a", 0.7064, 0.1903, 0.6588], ["O", "1a", 0.8062, 0.7369, 0.7381], ["O", "1a", 0.9804, 0.7376, 0.4674], ["N", "1a", 0.0168, 0.4505, 0.2372], ["N", "1a", 0.0266, 0.5005, 0.7491], ["N", "1a", 0.2423, 0.6868, 0.1499], ["N", "1a", 0.2613, 0.2333, 0.2421], ["N", "1a", 0.2954, 0.7329, 0.6941], ["N", "1a", 0.3052, 0.9738, 0.4783], ["N", "1a", 0.4782, 0.6904, 0.4713], ["N", "1a", 0.4784, 0.4249, 0.6537], ["N", "1a", 0.5236, 0.1883, 0.9326], ["N", "1a", 0.5229, 0.0093, 0.2044], ["N", "1a", 0.7117, 0.4166, 0.4244], ["N", "1a", 0.7441, 0.9988, 0.9598], ["N", "1a", 0.7644, 0.9231, 0.436], ["N", "1a", 0.7902, 0.5117, 0.9731], ["N", "1a", 0.977, 0.9102, 0.1852], ["N", "1a", 0.987, 0.2363, 0.4241]], "relaxed_in": "r²SCAN", "starting_structure": "a calculated one from the Materials Project"}, "ground_state": {"method": "r²SCAN", "program": "dft", "energy_above_hull_meV_per_atom": 65, "band_gap_eV": 1.26, "magnetic_order": "none"}, "notes_on_the_results": {"notes": ["Spin–orbit coupling doesn't change the gap in r²SCAN on this structure, and so is taken not to change HSE06's.", "The remaining notes are on the crystal's structure and ground state.", "Another structure of this formula, one from the Materials Project in space group P1 too but with its atoms arranged differently, lies 6 meV per atom below the crystal."]}, "run_times": {"this_property": ["HSE06 single point with band energies (40 atoms, 48 k-points, bands at 4 k-points): 98 s on 32 vCPUs (Intel Xeon).", "r²SCAN+SOC single point with band energies (40 atoms, 3×3×3 k-mesh, with a search for the band edges over many further k-points): 4.2 min on 16 vCPUs (Intel Xeon).", "Together these used 2.0 vCPU-hours.", "Of these, the runs added for a study of the band edges with spin–orbit coupling (methods run: r²SCAN+SOC) used 68 vCPU-minutes.", "A calculation may also rest on runs that weren't added for it."]}}